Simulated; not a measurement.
{"formula": "La2CuAu2", "space_group": "C2/m", "property": "plasma frequency and Fermi velocity", "method": {"name": "r²SCAN", "program": "The DFT code and BoltzTraP2 26.3.1", "known_error": "In our tests on 28 metals, its plasma frequencies missed the measured ones by 13% in the median and were mostly too high, most of all in the magnets Fe and FeSn, at 1.7 and 2.6 times the measured."}, "notes": ["BoltzTraP2 interpolated the bands from 1713 irreducible k-points. The sums over the Fermi surface are at 300 K, without spin–orbit coupling. The plasma frequency is Drude's, unscreened. All electrons are taken to have one mean free path λ, which isn't calculated. Correlations that make electrons heavier are left out."], "values": {"plasma_frequency_eV": 3.31, "rms_fermi_velocity_1e5_m_per_s": 3.66, "resistivity_times_mean_free_path_1e-16_ohm_m2": 18.2, "lowest_plasma_frequency_eV": 2.87, "highest_plasma_frequency_eV": 3.84, "resistivity_times_mean_free_path_along_best_axis_1e-16_ohm_m2": 14.1, "resistivity_times_mean_free_path_along_worst_axis_1e-16_ohm_m2": 22.4}, "structure": {"cell": {"a": 11.109, "b": 4.291, "c": 11.619, "beta": 116.84}, "sites": [["La", "4i", 0.0385, 0, 0.3542], ["La", "4i", 0.1884, 0, 0.1117], ["Cu", "4i", 0.2781, 0, 0.6783], ["Au", "4i", 0.3574, 0, 0.4194], ["Au", "4i", 0.4749, 0, 0.1194]], "relaxed_in": "r²SCAN", "starting_structure": "a calculated one from the Alexandria database"}, "ground_state": {"method": "r²SCAN", "program": "dft", "energy_above_hull_meV_per_atom": 29, "magnetic_order": "none"}, "notes_on_the_results": {"notes": ["The plasma frequency is 3.84 eV along b, 3.13 at 16° from the normal to the ab plane and 2.87 at 16° from a, with a root mean square of 3.31. On their own k-mesh, these sums have 0.77 states per eV and atom at the Fermi level.", "The resistivity times λ is 14.1 × 10⁻¹⁶ Ω m² along b, 20.2 at 5° from [101] and 22.4 at 2° from [10−1], with a harmonic mean of 18.2."]}, "run_times": {"this_property": ["r²SCAN single point with band energies, 8 runs (10 atoms, 200 k-points): from 13 s (bands at 112 k-points) to 51 s (bands at 856 k-points) on 16 vCPUs (AMD EPYC), summing to 4.8 min.", "BoltzTraP2, band interpolation and Boltzmann transport, 4 runs (10 atoms, 8 bands): from 2 s (112 irreducible k-points) to 14 s (1,713 irreducible k-points) on 4 vCPUs (Intel Xeon), summing to 23 s.", "Together these used 79 vCPU-minutes."]}}